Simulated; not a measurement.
{"formula": "P4S3", "space_group": "Pnma", "property": "relaxed structure and ground state", "method": {"name": "r²SCAN", "program": "dft", "in_general": "The crystal is relaxed with density functional theory in a plane-wave PAW code, using r²SCAN, a meta-GGA functional, with spin. DFT starts from a learned potential's guess (PET-MAD or PET-OMat) where that lies near the starting structure, and from the starting structure too where the guess goes far. A few collinear magnetic orders are tried wherever a moment survives, and the relaxation keeps the starting symmetry unless such an order lowers it. All this is at 0 K, for perfectly ordered crystals, without zero-point energy, spin–orbit coupling, a Hubbard U or long-range dispersion forces."}, "values": {"volume_Å3_per_atom": 27.03, "density_g_per_cm3": 1.93, "formation_energy_eV_per_atom": -0.169, "cohesive_energy_eV_per_atom": 3.37, "band_gap_eV": 2.88, "least_direct_gap_eV": 2.89, "magnetic_order": "none"}, "structure": {"cell": {"a": 10.727, "b": 9.84, "c": 14.339}, "sites": [["P", "4c", 0.023, 0.25, 0.0095], ["P", "4c", 0.0758, 0.25, 0.2356], ["P", "4c", 0.2057, 0.25, 0.6807], ["P", "4c", 0.4684, 0.25, 0.9655], ["P", "8d", 0.0443, 0.1362, 0.7427], ["P", "8d", 0.2277, 0.1359, 0.1616], ["S", "4c", 0.1653, 0.25, 0.5375], ["S", "4c", 0.4293, 0.25, 0.3609], ["S", "8d", 0.0651, 0.5861, 0.3734], ["S", "8d", 0.1473, 0.0867, 0.0329]], "relaxed_in": "r²SCAN", "starting_structure": "a calculated one from the Materials Project", "before_relaxation": {"space_group": "Pnma", "cell": {"a": 10.702, "b": 9.864, "c": 14.258}, "sites": [["P", "4c", 0.0228, 0.25, 0.0097], ["P", "4c", 0.0797, 0.25, 0.2358], ["P", "4c", 0.208, 0.25, 0.6789], ["P", "4c", 0.4683, 0.25, 0.965], ["P", "8d", 0.048, 0.137, 0.7428], ["P", "8d", 0.2301, 0.1366, 0.16], ["S", "4c", 0.1651, 0.25, 0.5357], ["S", "4c", 0.4315, 0.25, 0.3595], ["S", "8d", 0.0634, 0.5868, 0.3724], ["S", "8d", 0.1475, 0.0875, 0.0318]]}}, "notes_on_the_results": {"notes": ["Relaxed P₄S₃: space group Pnma, 56 atoms in the primitive cell, 27.03 Å³ per atom, 1.93 g/cm³", "Neighbours: P1 and P4 have 3 S at 2.11 to 2.12 Å. P2, P3, P5 and P6 have 1 S at 2.09 to 2.10 Å and 2 P at 2.24 to 2.25 Å. S1, S2, S3 and S4 have 2 P at 2.09 to 2.12 Å (103° apart).", "The strongest bonds, judged by their lengths, form separate P₄S₃ groups, and the shortest contact between those is S–S at 3.71 Å.", "DFT ends in this structure both from the starting structure and from a learned potential's guess.", "Formation energy: −0.169 eV per atom, from black P (space group Cmce; measured enthalpies usually start from red P or else from white P, which lies higher) and orthorhombic S₈ (space group Fddd).", "Cohesive energy: 3.37 eV per atom, from free atoms. The elements' own are P 3.39, S 2.95. The calculated values leave out spin–orbit coupling, which lowers the cohesive energy of this crystal by 0.01 eV per atom, to 3.36. That estimate has only the changes in the elements' own cohesive energies.", "Magnetism: no moments survive from a start with parallel spins.", "Band gap (r²SCAN): 2.88 eV, indirect, from Γ to a point near k = (0, 0.22, 0). At their nearest, the two edges' k-points lie 0.14 Å⁻¹ apart. The least direct gap is 2.89 eV, at Γ. Here k is in the reciprocal axes of the conventional cell."]}, "run_times": {"this_calculation": ["The learned potential PET-MAD, first guess at the structure, which DFT may not use (56 atoms): 13 s on 4 vCPUs (Intel Xeon).", "r²SCAN single point, 2 runs (56 atoms, 8 k-points, spin-polarised): 15 to 20 s each on 16 vCPUs.", "r²SCAN relaxation, 4 runs (56 atoms): from 13 s (4 k-points, 5 steps) to 29 s (8 k-points, 9 steps) on 16 vCPUs (AMD EPYC), summing to 87 s.", "r²SCAN single point with band energies, 2 runs (56 atoms, 8 k-points): 23 s (bands at 11 k-points) and 44 s (bands at 33 k-points) on 16 vCPUs (AMD EPYC).", "Together these used 51 vCPU-minutes."]}}